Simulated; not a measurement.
{"formula": "NdGeSi", "space_group": "Imma", "property": "surface energy and work function", "of": {"face": "(0 1 3)", "termination": "Si, with Ge at 0.69 Å beneath it as cut"}, "method": {"name": "r²SCAN on a slab", "program": "our DFT code", "known_error": "In our r²SCAN tests, work functions were 0.2 eV too low on average and up to 0.7 (37 faces of 16 crystals), and five elements' mean surface energies within 21% of measurement; compounds' are untested."}, "notes": ["The surface stress is rough: in our test on one face of a metal, it went from 0.8 to 1.9 N/m with the mesh and the thickness.", "The cut breaks 14.7 Nd–Ge (3.17 to 3.43 Å), 9.8 Nd–Si (3.20 Å), 4.9 Ge–Si (2.50 Å) and 2.5 Si–Si (2.37 Å) bonds per nm², for the two new faces together.", "The slab is bare and stoichiometric. A learned potential (PET-OMat) chose its cut and starting positions, from which r²SCAN relaxed it. A reconstruction may have been missed, and no other thickness was tried.", "The remaining notes are on the crystal's structure and ground state.", "Nd is calculated as trivalent, with its 4f electrons held in the core, so their moment and levels are left out. Its PAW file is pslibrary's, regenerated with an added f projector that was set by agreement with VASP."], "values": {"surface_energy_J_per_m2": 0.7, "work_function_eV": 4.19, "tensile_surface_stress_averaged_over_directions_N_per_m": 0.7, "outer_atoms_move_out_from_slab_middle_A": {"Si": -0.27}}, "structure": {"cell": {"a": 4.13, "b": 4.154, "c": 15.282}, "sites": [["Nd", "4e", 0, 0.25, 0.1211], ["Ge", "4e", 0, 0.25, 0.7005], ["Si", "4e", 0, 0.25, 0.5372]], "relaxed_in": "r²SCAN", "starting_structure": "a calculated one from the Materials Project", "slab": {"atoms": 30, "thickness_A": 16.1, "surface_cell": {"a": 4.13, "b": 10.07, "gamma": 78.2}}}, "ground_state": {"method": "r²SCAN", "program": "our DFT code", "energy_above_hull_meV_per_atom": 56, "magnetic_order_without_4f_moments": "none"}, "run_times": {"this_property": ["The learned potential PET-OMat, first guess at the structure, which DFT may not use (6 atoms): 9 s on 4 vCPUs (Intel Xeon).", "The learned potential PET-OMat, screening and relaxations of candidate slabs, 3 runs (at most 112 atoms): from 43 s (1 face) to 2.5 min (12 faces) on 16 vCPUs, summing to 4.5 min.", "Our DFT code, r²SCAN relaxation in a fixed cell, 3 runs (cell with vacuum): from 20 s (12 atoms, 81 k-points, 7 steps) to 78 s (24 atoms, 45 k-points, 5 steps) on 16 vCPUs, summing to 2.6 min.", "Our DFT code, r²SCAN single point, 6 runs: from 17 s (6 atoms, 1,666 k-points) to 1.7 min (24 atoms, 98 k-points, cell with vacuum) on 16 vCPUs, summing to 4.1 min.", "Together these used 3.0 vCPU-hours.", "These runs were for 3 cuts of its faces together."]}}